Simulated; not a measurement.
{"step": "(MeCp)* → cyclo[C(CH2)CHCHCHCH]* + H*", "abbreviations": {"MeCp": "methylcyclopentadienyl, C6H7"}, "face": "Ir(211)", "about": "Part of a network of reactions for the thermal atomic layer deposition of Ir on itself. The slab was cut from the crystal at rev-vdW-DF2's lattice (a = 3.859 Å), and is 8.5 Å thick, with its lowest 50% of atoms held. It has (111) terraces three atoms wide, between (100) steps. In rev-vdW-DF2's tests of this slab with Cl, CO and an adatom, a finer k-mesh than the energies' moved an energy of adsorption by up to 0.008 eV (0.4%), a wider cell (where the site was the same) by 0.009 eV (0.5%), and more held layers by 0.02 eV (1.2%), where the percentages are of those energies' mean size.", "method": "Plane-wave PAW DFT in our DFT code. rev-vdW-DF2 made the structures and vibrations, from starts that learned potentials proposed, and r²SCAN+rVV10, optB88-vdW and RPBE are single points on those structures. optB88-vdW is close kin to rev-vdW-DF2, so their agreement shows little, and RPBE has no dispersion, so it binds large fragments too weakly. A star marks what is adsorbed. Each fragment is alone in its cell on a clean face, where a film that grows is crowded and rough. Energies are electronic, with no zero-point energy unless they say so. The slab is Ir72, with its lowest 36 atoms held, in a cell of 1.09 nm² by 25 Å, with a dipole correction. Its k-mesh is 2×2 shifted for structures and 3×3 shifted for energies, which are extrapolated from a Gaussian smearing of 0.2 eV. Each energy had a search for lower electronic states. rev-vdW-DF2's also tested for a magnet, and the other methods have spin only where it found one. Wavenumbers are with the slab held still, so by the reduced mass the stretch of a bond to one of its atoms is too low, by up to about half where that atom is much the lighter. Reactants and products are each at their lowest found, and apart, from runs that aren't among those timed here. Atoms count as bonded within 1.22 times the sum of their covalent radii plus 0.1 Å, and hollows of different stacking aren't told apart.", "search": "The learned potential PET-MAD began 18 scans and 40 guesses with the bonds half made, and refined the lowest, which it also tried at 24 other places. Another learned potential climbed from 32 copies of the lowest tops. DFT tried 3 of the lowest paths, and a lower one may exist. Moves between sites and conformers are taken to be faster than the step. One calculator jumped between all these structures, which is the likely cause of any warning on its trajectory's energy.", "known_errors": ["Against 15 barriers of small molecules on Ru, Rh, Ir and NiAl, derived from measurements (three are those of functionals that match molecular beams, one of them RPBE), the mean absolute error was 0.41 eV (46% of the mean size) in rev-vdW-DF2, 0.50 (55%) in r²SCAN+rVV10, 0.35 (39%) in optB88-vdW and 0.16 (18%) in RPBE. On average rev-vdW-DF2 put the 7 from the gas 0.56 eV (77%) too low, the 5 splittings on the surface 0.29 eV (31%) too low and the 3 recombinations 0.28 eV (22%) too high. In rev-vdW-DF2, 29 differences between them of over 0.2 eV (0.87 on average) were 58% off, and 86% had the right sign. So rev-vdW-DF2 missed our pass mark (0.2 eV and 25%, with differences under 50% off and 85% right in sign). RPBE met it. Trends between faces are barely tested. No measured case had a halogen, a precursor or a large ligand, or was on Mo or a silicide.", "A random 162 steps were searched again on PET-MAD alone, about three times as hard and from another seed. In rev-vdW-DF2 its top was over 0.1 eV lower (about 14% of a typical barrier) in 24, and that much higher in 11. Only 10 of the lower ones were converged saddles that lead to the products, and those were at most 0.5 eV lower.", "As a test of the program alone, VASP made r²SCAN+rVV10 single points on the same structures for 1099 steps of smaller fragments without spin. Its barriers differed from our DFT code's by a mean 0.004 eV (0.6% of their mean size), and by at most 0.03."], "outcome": "The top is a saddle that was converged on DFT's forces, with a negative curvature along its mode. DFT relaxations from its two sides gave the structures before and after it. Those could stop at 0.05 eV/Å, so either may be a shelf and no true minimum.", "top_above_the_reactants_eV": {"rev-vdW-DF2": 0.65, "r²SCAN+rVV10": 0.67, "optB88-vdW": 0.6, "RPBE": 0.65, "range": "0.07 eV, 11% of their mean size (0.07 eV without RPBE)"}, "reaction_energy_eV": {"rev-vdW-DF2": -0.5, "r²SCAN+rVV10": -0.65, "optB88-vdW": -0.44, "RPBE": -0.28, "range": "0.37 eV, 79% of their mean size (0.21 eV without RPBE)", "signs": "agree"}, "rates": {"about": "By transition-state theory, at kT/h over the highest in free energy of the top and the two sides, with no tunnelling, diffusion or count of equivalent paths. Where two fragments meet, a constant is per site, and is to be multiplied by both coverages. The adsorbate's atoms vibrate harmonically on a rigid slab, with imaginary modes and those under 50 cm⁻¹ raised to that, which understates the entropy of what is loosely bound.", "°C": [200, 300, 400], "forward": {"rev-vdW-DF2_zero_point_change_to_the_top_eV": -0.15, "rev-vdW-DF2_prefactor_over_the_top_at_300_°C_per_s": "2.0e+13", "log10_rate_constant_per_s": {"rev-vdW-DF2": [7.9, 8.9, 9.7], "r²SCAN+rVV10": [7.7, 8.7, 9.5], "optB88-vdW": [8.5, 9.4, 10.1], "RPBE": [7.9, 8.9, 9.6], "range": [0.8, 0.7, 0.6], "range_without_RPBE": [0.8, 0.7, 0.6]}}, "backward": {"rev-vdW-DF2_zero_point_change_to_the_top_eV": -0.04, "rev-vdW-DF2_prefactor_over_the_top_at_300_°C_per_s": "4.0e+13", "log10_rate_constant_per_s": {"rev-vdW-DF2": [1.7, 3.8, 5.4], "r²SCAN+rVV10": [-0.2, 2.3, 4.0], "optB88-vdW": [2.9, 4.9, 6.2], "RPBE": [3.9, 5.7, 6.9], "range": [4.1, 3.4, 2.9], "range_without_RPBE": [3.1, 2.6, 2.2]}}}, "in_rev-vdW-DF2": {"apart": {"(MeCp)*": "C to 1 Ir (×5)", "cyclo[C(CH2)CHCHCHCH]*": "C to 1 Ir (×5)", "H*": "H to 2 Ir"}, "along_the_path": {"before": {"eV_against_the_top_on_the_structures_mesh": -0.51, "parting_C1–H4_Å": 1.13, "bonded": "C to 1 Ir (×4)"}, "top": {"eV_against_the_top_on_the_structures_mesh": 0.0, "parting_C1–H4_Å": 2.47, "bonded": "H to 1 Ir; C to 1 Ir (×4)"}, "after": {"eV_against_the_top_on_the_structures_mesh": -0.95, "parting_C1–H4_Å": 3.55, "bonded": "C to 1 Ir (×5); H to 2 Ir"}}, "at_the_top": {"bonds_to_the_slab_Å": {"H4–Ir(s)": [1.63], "C6–Ir(s)": [2.17], "C8–Ir(s)": [2.18], "C10–Ir(s)": [2.18], "C12–Ir(s)": [2.17]}, "own_bonds_Å": {"C1–C5": 1.35, "C5–C6": 1.48, "C6–C8": 1.44, "C8–C10": 1.49, "C5–C12": 1.48, "C10–C12": 1.44}, "bader_charge_e": -0.13, "bader_charges_e": {"C1": -0.03, "C5": 0.01, "C6": -0.1, "C8": -0.09, "C10": -0.09, "C12": -0.1}, "work_function_eV": {"clean": 5.53, "with_it": 4.72}, "d_band_centre_of_the_bonded_atoms_when_clean_eV": -2.03, "largest_move_of_a_slab_atom_Å": 0.09, "wavenumbers_cm-1": "398i 92 96 150 165 166 326 330 402 406 583 640 661 685 757 805 809 827 859 885 908 942 945 1007 1038 1206 1266 1271 1282 1352 1404 1592 1944 3053 3084 3086 3097 3107 3144", "structure_Å": "C1 0.00 0.00 2.55; H2 -0.38 1.01 2.70; H3 1.07 -0.17 2.70; H4 1.21 1.44 0.95; C5 -0.83 -1.01 2.22; C6 -2.30 -0.93 2.09; H7 -2.85 -0.06 2.47; C8 -2.83 -2.27 2.08; H9 -3.81 -2.56 2.45; C10 -1.68 -3.22 2.08; H11 -1.77 -4.24 2.45; C12 -0.46 -2.44 2.09; H13 0.49 -2.80 2.47; Ir(s) 0.97 1.19 -0.64; Ir(s) -2.96 -1.42 0.08; Ir(s) -0.81 -3.18 0.08"}}, "run_times": ["a search for a fragment's poses with the learned potential PET-MAD (85 atoms): 467 s on 16 vCPUs (AMD EPYC).", "a search for a step's saddles with the learned potential PET-MAD (85 atoms): 1,118 s on 16 vCPUs (Intel Xeon).", "rev-vdW-DF2 search for a saddle and its ends in our DFT code, with the learned potential PET-MAD choosing the steps, 2 runs (85 atoms): 699 to 830 s each on 16 vCPUs (AMD EPYC).", "rev-vdW-DF2 relaxation of a slab in our DFT code (72 atoms): 37 s on 16 vCPUs (AMD EPYC).", "rev-vdW-DF2 single point on a slab in our DFT code, with a search for lower electronic states, 3 runs (72 to 85 atoms): 23 to 466 s each on 16 vCPUs (AMD EPYC, Intel Xeon).", "r²SCAN+rVV10 single point on a slab in our DFT code, with a search for lower electronic states, 2 runs (72 to 85 atoms): 120 to 174 s each on 16 vCPUs (AMD EPYC).", "optB88-vdW single point on a slab in our DFT code, with a search for lower electronic states, 2 runs (72 to 85 atoms): 48 to 53 s each on 16 vCPUs (AMD EPYC).", "RPBE single point on a slab in our DFT code, with a search for lower electronic states, 2 runs (72 to 85 atoms): 37 to 110 s each on 16 vCPUs (AMD EPYC, Intel Xeon).", "searches for saddles and their ends with a learned potential, and not DFT (85 atoms): 24 s on one shared H100.", "rev-vdW-DF2 force constants of an adsorbate by finite differences in our DFT code, 3 runs (85 atoms): 408 to 541 s each on 16 vCPUs (AMD EPYC, Intel Xeon)."]}